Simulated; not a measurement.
{"formula": "CdC2O2N2H6I2", "space_group": "P-1", "property": "Seebeck coefficient against doping and temperature", "of": {"carriers": "electrons"}, "method": {"name": "Boltzmann equation at a constant relaxation time, on r²SCAN's bands with spin–orbit coupling and without rVV10", "program": "The DFT code and BoltzTraP2 26.3.1", "known_error": "In our only tests with gaps over 1 eV in r²SCAN, on three oxides and TiCoSb, whose gaps reach 2.2 eV, it fell short of all 14 measured coefficients, typically by a third."}, "notes": ["BoltzTraP2 interpolated the bands from 631 k-points that symmetry leaves distinct, and misses further points near the edges by about 1 meV.", "Each mass is that of one parabolic band with as many electrons and the same conductivity or Seebeck coefficient.", "While one sign of carrier conducts, the coefficient depends on how the relaxation time changes with energy, and not on its length. The second set of values has scattering in proportion to the density of states, which in doped crystals missed measurements by more, nearly always falling short, and sometimes had the wrong sign.", "The highest power factor is sought among the dopings of 10¹⁷ to 10²¹ per cm³ that give the coefficient the carriers' own sign, and leave the Fermi level within 0.5 eV of the gap.", "Doping only moves the Fermi level in the static crystal's bands, which is crude at 10²¹ per cm³. Phonon drag and polarons are left out, and whether the crystal can be so doped or so heated isn't calculated.", "The remaining notes are on the crystal's structure and ground state.", "The gap in r²SCAN+rVV10 is typically 20 to 30% too narrow, by our tests."], "caution": "Some of these results are doubtful; see the notes after them.", "structure": {"cell": {"a": 4.169, "b": 7.424, "c": 8.236, "alpha": 115.99, "beta": 95.72, "gamma": 95.55}, "sites": [["Cd", "1a", 0, 0, 0], ["C", "2i", 0.1669, 0.8, 0.2707], ["O", "2i", 0.0273, 0.9349, 0.2556], ["N", "2i", 0.2216, 0.7854, 0.4244], ["H", "2i", 0.1427, 0.8819, 0.5408], ["H", "2i", 0.2556, 0.6856, 0.1536], ["H", "2i", 0.3272, 0.6688, 0.4252], ["I", "2i", 0.4227, 0.6902, 0.816]], "relaxed_in": "r²SCAN+rVV10", "starting_structure": "a calculated one from the Materials Project"}, "values": {"net_doping_per_cm3": [1e+18, 1e+19, 1e+20, 1e+21], "seebeck_coefficient_microvolt_per_K": {"300 K": [-607, -409, -214, -59], "600 K": [-680, -481, -284, -102], "900 K": [-718, -520, -322, -130]}, "seebeck_coefficient_with_scattering_by_density_of_states_microvolt_per_K": {"300 K": [-583, -385, -193, -48], "600 K": [-658, -460, -264, -96], "900 K": [-700, -502, -305, -117]}, "seebeck_coefficient_by_axis_microvolt_per_K": {"best conducting": {"300 K": [-611, -413, -217, -64], "600 K": [-685, -486, -290, -106], "900 K": [-723, -525, -327, -133]}, "second": {"300 K": [-595, -396, -200, -27], "600 K": [-651, -453, -255, -68], "900 K": [-686, -488, -289, -102]}, "third": {"300 K": [-599, -402, -211, -84], "600 K": [-700, -503, -308, -122], "900 K": [-744, -546, -348, -145]}}, "conductivity_over_relaxation_time_1e18_per_ohm_m_s": {"300 K": [0.022, 0.22, 2.1, 19], "600 K": [0.02, 0.2, 2.0, 18], "900 K": [0.019, 0.19, 1.9, 18]}, "conductivity_over_relaxation_time_by_axis_1e18_per_ohm_m_s": {"best conducting": {"300 K": [0.05, 0.5, 5.0, 47], "600 K": [0.048, 0.48, 4.8, 46], "900 K": [0.047, 0.47, 4.6, 45]}, "second": {"300 K": [0.013, 0.13, 1.2, 7.7], "600 K": [0.01, 0.1, 0.98, 6.8], "900 K": [0.0083, 0.082, 0.8, 6.1]}, "third": {"300 K": [0.0021, 0.021, 0.2, 2.1], "600 K": [0.0021, 0.021, 0.2, 2.3], "900 K": [0.0022, 0.022, 0.22, 2.2]}}, "fermi_level_above_the_conduction_band_bottom_eV": {"300 K": [-0.12, -0.06, 0.0, 0.14], "600 K": [-0.3, -0.18, -0.05, 0.13], "900 K": [-0.48, -0.31, -0.12, 0.12]}, "conductivity_mass_in_electron_masses": {"300 K": [1.3, 1.3, 1.3, 1.5], "600 K": [1.4, 1.4, 1.4, 1.5], "900 K": [1.5, 1.5, 1.5, 1.6]}, "seebeck_mass_in_electron_masses": {"300 K": [2.4, 2.4, 2.3, 2.0], "600 K": [2.1, 2.1, 2.1, 1.8], "900 K": [1.9, 1.9, 1.9, 1.7]}, "highest_power_factor_over_relaxation_time_1e10_W_per_m_K2_s": {"300 K": 10, "600 K": 23, "900 K": 32}, "doping_at_that_power_factor_per_cm3": {"300 K": 2e+20, "600 K": 4e+20, "900 K": 6e+20}, "seebeck_coefficient_at_that_power_factor_microvolt_per_K": {"300 K": -164, "600 K": -162, "900 K": -174}, "gap_of_these_bands_eV": 3.34}, "ground_state": {"method": "r²SCAN+rVV10", "program": "dft", "energy_above_hull_meV_per_atom": 87, "magnetic_order": "none"}, "notes_on_the_results": {"notes": ["The bands have a gap of 3.34 eV, against a gap of 3.44 eV without spin–orbit coupling.", "Within 0.3 eV of their bottom, the conduction bands have minima at the zone-boundary point k = (0.5, −0.5, 0.5) (one valley) and at Γ (one valley, 0.10 eV higher). Here k is in the reciprocal axes of the conventional cell. Valleys with a barrier of under 15 meV between them count as one.", "The values without an axis are for grains of all orientations side by side. In so low a symmetry the axes are the conductivity's principal ones, which are found anew at each doping and temperature. It can conduct under 5% as well along the third as it does at best, so the coefficient there is of little use."]}, "run_times": {"this_property": ["r²SCAN single point (15 atoms, 48 k-points): 12 s on 4 vCPUs (AMD EPYC).", "r²SCAN single point (15 atoms, 200 k-points): 10 s on 16 vCPUs (AMD EPYC).", "r²SCAN single point with band energies, 2 runs (15 atoms, 48 k-points): 6 s (bands at 45 k-points) and 15 s (bands at 175 k-points) on 16 vCPUs (AMD EPYC).", "r²SCAN single point with band energies (15 atoms, 48 k-points, bands at 15 k-points): 11 s on 4 vCPUs (AMD EPYC).", "r²SCAN+SOC single point with band energies, 3 runs (15 atoms, 48 k-points): from 25 s (bands at 101 k-points) to 42 s (bands at 306 k-points) on 16 vCPUs, summing to 99 s.", "BoltzTraP2, band interpolation and Boltzmann transport (15 atoms, 7 bands, 631 irreducible k-points): 10 s on 4 vCPUs (Intel Xeon).", "BoltzTraP2, band interpolation and search for valleys (15 atoms, 7 bands, 631 irreducible k-points): 7 s on 4 vCPUs (Intel Xeon).", "Together these used 37 vCPU-minutes."]}}